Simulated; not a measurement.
{"material": "amorphous Hf₆₀Zr₂₈Si₁₂ oxide", "nominal_atomic_percent": {"Hf": 20.0, "O": 66.67, "Si": 4.0, "Zr": 9.33}, "how_its_cells_were_made": "The learned potential PET-MAD-S 1.6 cooled 6 melts of about 100 atoms (starting temperature 4300 to 4500 K) at 94 to 98 K/ps, with its pressure corrected to DFT's, to 45% of their starting temperature, and then to 300 K in a few ps. VASP, in r²SCAN+rVV10 without spin, then relaxed each glass's atoms and volume at 0 K. Springs kept the hot anions from pairing. So fast a quench leaves more disorder than a real glass has, and the composition may really crystallise or unmix.", "cell": "Number 5 of 6. One cell's values scatter about the glass's.", "atoms_in_the_cell": {"Hf": 20, "O": 68, "Si": 4, "Zr": 10}, "structure": {"method": "A learned potential's quench, last relaxed in r²SCAN+rVV10 by our DFT code.", "cubic_cell_side_angstrom": 10.771, "positions_angstrom": {"Hf": [[0.63, 7.81, 8.78], [8.26, 2.49, 3.94], [5.24, 7.7, 0.13], [3.49, 1.36, 3.34], [4.25, 3.98, 0.39], [6.38, 8.23, 6.23], [9.03, 10.46, 6.37], [2.53, 4.94, 8.2], [7.4, 2.17, 7.68], [8.73, 6.75, 0.68], [10.2, 0.82, 9.27], [8.93, 10.52, 1.49], [4.52, 2.05, 6.33], [3.67, 4.98, 3.98], [2.84, 1.93, 8.99], [1.2, 6.67, 5.27], [7.99, 3.13, 0.25], [1.37, 10.6, 6.92], [10.07, 4.45, 8.92], [8.25, 8.95, 9.02]], "O": [[5.59, 5.38, 3.84], [3.52, 4.97, 2.01], [7.71, 1.13, 0.49], [9.51, 7.41, 9.45], [3.2, 6.87, 4.6], [8.24, 1.64, 5.83], [0.31, 10.18, 1.92], [4.22, 5.41, 7.2], [1.48, 4.9, 6.19], [6.98, 3.56, 9.08], [2.08, 8.81, 5.78], [8.1, 4.58, 4.31], [3.73, 3.08, 4.56], [9.39, 10.07, 10.33], [10.67, 10.16, 5.27], [8.47, 8.42, 6.93], [10.48, 6.17, 1.63], [4.49, 8.66, 6.88], [2.37, 2.68, 0.07], [2.29, 6.9, 7.48], [10.69, 7.19, 6.83], [5.45, 5.69, 10.31], [4.18, 8.14, 9.41], [0.72, 5.82, 9.04], [6.95, 6.41, 7.29], [9.15, 2.57, 9.2], [7.31, 9.92, 5.43], [1.06, 8.0, 0.2], [7.6, 6.16, 2.23], [4.63, 10.57, 2.43], [4.19, 2.23, 1.73], [0.73, 4.07, 1.38], [5.64, 9.83, 10.65], [1.5, 5.26, 3.56], [9.52, 8.43, 1.6], [6.46, 9.15, 8.14], [10.59, 1.3, 7.11], [6.68, 1.63, 3.2], [4.07, 3.68, 9.13], [10.11, 6.26, 4.54], [4.73, 0.72, 4.89], [2.74, 5.43, 10.41], [1.73, 1.32, 5.32], [10.65, 1.69, 0.41], [1.58, 1.91, 2.51], [9.31, 0.83, 3.21], [2.25, 9.19, 8.23], [10.45, 3.02, 4.46], [7.24, 9.85, 2.18], [0.96, 3.36, 8.47], [6.09, 3.15, 0.66], [10.48, 9.66, 7.97], [8.9, 4.94, 10.51], [1.37, 0.61, 9.02], [8.87, 3.41, 2.12], [2.38, 10.36, 3.52], [7.45, 7.02, 4.79], [5.8, 1.03, 7.69], [3.37, 0.54, 7.44], [9.35, 4.6, 7.12], [7.3, 7.86, 10.53], [5.26, 8.69, 4.38], [3.94, 7.72, 1.7], [2.84, 2.96, 7.11], [4.34, 1.02, 9.99], [6.05, 3.37, 6.66], [8.35, 0.28, 8.2], [1.39, 7.87, 2.74]], "Si": [[2.97, 8.28, 7.06], [7.13, 5.79, 3.74], [1.11, 2.53, 1.06], [0.41, 8.57, 1.61]], "Zr": [[10.28, 4.73, 3.1], [1.8, 6.02, 1.29], [3.45, 8.62, 3.41], [0.81, 2.95, 6.21], [5.8, 5.02, 8.27], [8.92, 6.42, 6.25], [6.24, 10.43, 3.8], [5.62, 0.89, 0.9], [4.75, 10.04, 8.77], [0.53, 0.52, 3.71]]}}, "density": {"method": "The volume that VASP's r²SCAN+rVV10 gave after the learned potential's quench.", "known_error": "It was 4% from the measured density (root mean square) in 45 oxide glasses and dense films.", "g_per_cm3": 7.55}, "thermal_conductivity": {"method": "Calculated by the harmonic theory of Allen and Feldman, in r²SCAN+rVV10 without spin, by our plane-wave PAW DFT code. That relaxed the cell's atoms again at its volume, to 0.003 eV/Å, and found its force constants by perturbation theory, at 500 eV and Γ. They were interpolated to 4×4×4 wavevectors, with the long-ranged forces of the Born charges. A mode's diffusivity sums its couplings to the others by the heat flux, and we gave that sum's delta function a Gaussian's standard deviation of 1.2 meV, which is four spacings of the lower half of the modes. The modes have Bose–Einstein statistics, and the structure is frozen at every temperature. Anharmonicity, the long free paths of sound waves, any electrons' heat and a film's interfaces are left out.", "known_error": "It usually reads low, and it failed its check on films. For about 55 bulk oxide glasses at room temperature, it gave a median 0.8 of the measured value, and 0.65 to 1.1 for eight in ten. About a quarter of those were measured as diffusivities, which we multiplied by our own heat capacities. For 19 oxide and nitride films the median was 0.8 too, but that range was 0.5 to 1.6, and it predicted the changes between one laboratory's films no better than assuming none. In–Zn and In–Ga–Zn oxides read 0.45 to 0.75, and no oxide of Hf or Zr could be checked. Other temperatures are nearly unchecked, and the cold values can be much lower still, as Si₃N₄'s was at 100 K.", "at_300_k_w_per_m_k": 0.848, "along_x_y_and_z_at_300_k_w_per_m_k": [0.885, 0.855, 0.803], "by_temperature_w_per_m_k": {"100 K": 0.405, "150 K": 0.569, "200 K": 0.693, "250 K": 0.783, "300 K": 0.848, "400 K": 0.928, "500 K": 0.974, "600 K": 1.0}}, "dielectric_response": {"method": "Perturbation theory in r²SCAN+rVV10 by our DFT code, on a shifted 2×2×2 mesh, with the ions' part from the harmonic modes at Γ. One soft mode can dominate that part in a cell.", "known_error": "These weren't themselves checked against measurements. In 356 oxide cells both constants were a median 2% above those of a method in VASP, whose static constant erred by about 25% against measured oxides. That one was 1.6 to 1.8 times too high for five of nine films with much La or Zr, and only 0.4 to 0.6 of the four highest measured constants, those of Nb₂O₅, SrTa₂O₆, LaLuO₃ and a bismuth borate.", "electronic_dielectric_constant": 4.27, "static_dielectric_constant": 17.8, "mean_born_charges_e": {"Hf": 4.94, "O": -2.42, "Si": 3.66, "Zr": 5.1}}, "run_times": ["r²SCAN+rVV10 relaxation, perturbation theory with a field and Allen–Feldman sums in our DFT code (102 atoms): 774 s on 16 vCPUs (AMD EPYC)."]}